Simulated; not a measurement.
{"formula": "CaLaN", "space_group": "P4/nmm", "property": "magnetic ground state among collinear orders", "method": {"name": "r²SCAN+rVV10", "program": "dft", "known_error": "On metals with no moment on V to Ni or in an f shell in our tests, it told rightly whether a magnet has a net moment or is an antiferromagnet in 4 of 7, gave moments to 7 of 18 that have no magnetic order, and made weak magnets' moments several times too large. Its competing phases and elements may have used any of our builds. Put on one zero, their energies agreed within 0.13 meV per atom in nine of ten, but about one magnetic run in fifty ended in another state."}, "notes": ["The moments are spins alone, and a site's is that within a sphere whose radius is about 0.4 of its atom's shortest bond."], "caution": "Some of these results are doubtful; see the notes after them.", "values": {"magnetic_order": "ferromagnetic", "kind_of_order_is_decided_in_this_method": false, "net_moment_μB_per_formula_unit": 0.36, "magnetisation_T": 0.057, "site_moments_μB": {"Ca": 0.04}, "spin_polarisation_at_fermi_level_percent": -16, "list_of_orders": [{"order": "parallel spins", "energy_meV_per_magnetic_atom": 0}, {"order": "no moments", "energy_meV_per_magnetic_atom": 9.5}]}, "structure": {"origin_choice": 2, "cell": {"a": 3.788, "c": 10.3}, "sites": [["Ca", "2c", 0.25, 0.25, 0.1377], ["La", "2c", 0.25, 0.25, 0.6171], ["N", "2c", 0.25, 0.25, 0.376]], "relaxed_in": "r²SCAN+rVV10", "starting_structure": "a calculated one from the Alexandria database"}, "ground_state": {"method": "r²SCAN+rVV10", "program": "dft", "energy_above_hull_meV_per_atom": 57}, "notes_on_the_results": {"notes": ["By their coarse meshes of k-points, the list's energies can be several meV off.", "The polarisation is averaged over about 0.1 eV, and is negative since it favours the minority spin.", "The magnetic order is undecided, since no order with opposed spins was tried. The values are for parallel spins. The pairs that N bridges at over 140° are La–N–La at 5.36 Å (177°). DFT often gives a metal weak moments that the real one lacks, so this one's may not be real.", "This is the lowest state found from two collinear starts. The list's distances and energies, per La, are from rougher runs with fewer k-points, on the structure relaxed from parallel spins. With the two compared states relaxed and with the full k-points, the best other state lies 10.2 meV per La higher. Most of the moment lies outside the spheres of the atoms that count as magnetic, so these energies aren't couplings between those atoms' spins."]}}